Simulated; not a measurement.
{"formula": "C20H20CoN2O8", "space_group": "P-1", "property": "orbital make-up of the electronic states", "method": {"name": "r²SCAN+rVV10, with Löwdin's projections of the states", "program": "our DFT code", "known_error": "In our tests on 61 crystals, our DFT code and VASP agreed within 0.05 eV on a centre and 1 point on a share nine times in ten, but another choice of orbitals often changes a share by 10 to 60% of itself, and typically moves a centre by 0.1 eV, or by 0.3 for an early metal's d and 0.7 for a metal's p."}, "notes": ["Our DFT code projects the states on free atoms' orbitals, made orthogonal by Löwdin's method, and our own script averages over energy, so counts and shares are approximate.", "A shell's centre is the mean energy of the middle 80% of its filled states, over all its element's atoms, and its marks are the means around their 10% and 90% points. Its count includes its share of the bonds, so a formally empty shell has one too.", "Energies are from the valence-band top, and states are counted down to −12 eV. A shell may have gaps between its marks, so its centre is a mean and needn't be a level. Weight in a distant band can pull a mark far out, and the centre too.", "The shares of the highest filled and the lowest empty state are means over any states that are degenerate with them. Those within 0.3 eV can differ, since a flatter band nearby can outweigh that state.", "The rest of the states lies in shells that aren't named, such as most elements' outer s, or in no orbital, as between the atoms. Most metals' empty p shells aren't projected on, so their neighbours' counts and shares take in part of that weight.", "The remaining notes are on the crystal's structure and ground state.", "Without a U, the gap in r²SCAN+rVV10 of a compound with moments on an open d shell can be several times too narrow.", "r²SCAN+rVV10 can choose the wrong magnetic order, or give one to a crystal that really has none."], "caution": "Some of these results are doubtful; see the notes after them.", "structure": {"cell": {"a": 5.604, "b": 7.963, "c": 10.545, "alpha": 105.79, "beta": 96.35, "gamma": 98.38}, "sites": [["N", "2i", 0.0036, 0.1942, 0.1842], ["H", "2i", 0.1299, 0.7733, 0.3893], ["H", "2i", 0.1309, 0.9891, 0.6071], ["H", "2i", 0.2375, 0.5589, 0.2482], ["H", "2i", 0.2563, 0.2398, 0.945], ["H", "2i", 0.3188, 0.7344, 0.8786], ["H", "2i", 0.3305, 0.5173, 0.6673], ["H", "2i", 0.3267, 0.1441, 0.2674], ["H", "2i", 0.3406, 0.3512, 0.4884], ["H", "2i", 0.3846, 0.5436, 0.1064], ["H", "2i", 0.4511, 0.111, 0.9289], ["Co", "1a", 0, 0, 0], ["C", "2i", 0.0019, 0.4372, 0.4343], ["C", "2i", 0.1274, 0.7184, 0.1249], ["C", "2i", 0.1752, 0.7115, 0.795], ["C", "2i", 0.1818, 0.5903, 0.6739], ["C", "2i", 0.184, 0.2218, 0.2866], ["C", "2i", 0.1898, 0.3397, 0.4111], ["C", "2i", 0.2935, 0.8706, 0.4371], ["C", "2i", 0.2925, 0.9925, 0.5595], ["C", "2i", 0.3204, 0.6351, 0.1873], ["C", "2i", 0.5035, 0.8773, 0.3773], ["O", "2i", 0.0886, 0.36, 0.8964], ["O", "2i", 0.2055, 0.8607, 0.0975], ["O", "2i", 0.3257, 0.1493, 0.9815], ["O", "2i", 0.4698, 0.2399, 0.7394]], "relaxed_in": "r²SCAN+rVV10", "starting_structure": "a measured one from the Crystallography Open Database"}, "values": {"filled_shells": {"N 2p": {"electrons_per_atom": 3.4, "centre_eV": -5.37, "lower_mark_eV": -9.7, "upper_mark_eV": -2.5}, "H 1s": {"electrons_per_atom": 0.6, "centre_eV": -6.97, "lower_mark_eV": -10.2, "upper_mark_eV": -4.0}, "Co 3d": {"electrons_per_atom": 7.2, "centre_eV": -1.81, "lower_mark_eV": -5.0, "upper_mark_eV": 0.0}, "C 2p": {"electrons_per_atom": 2.6, "centre_eV": -6.04, "lower_mark_eV": -10.0, "upper_mark_eV": -2.4}, "O 2p": {"electrons_per_atom": 4.7, "centre_eV": -4.83, "lower_mark_eV": -8.9, "upper_mark_eV": -1.8}}, "shares_within_0.3_eV_of_the_valence_band_top_percent": {"Co 3d": 89, "O 2p": 5, "C 2p": 4, "N 2p": 1, "the rest": 1}, "shares_within_0.3_eV_of_the_conduction_band_bottom_percent": {"C 2p": 63, "N 2p": 23, "Co 3d": 10, "O 2p": 1, "the rest": 3}, "shares_of_the_highest_filled_state_percent": {"Co 3d": 88, "O 2p": 7, "C 2p": 3, "the rest": 1}, "shares_of_the_lowest_empty_state_percent": {"C 2p": 70, "N 2p": 26, "O 2p": 1, "the rest": 3}}, "ground_state": {"method": "r²SCAN+rVV10", "program": "our DFT code", "energy_above_hull_meV_per_atom": 193, "magnetic_order": "antiferromagnetic"}, "notes_on_the_results": {"notes": ["What a shell has below the lowest energy that is counted, as in the 2s bands of N, O and F, is left out, so its count can be short. That limit may run through a band here, so the marks and centres of H 1s may depend on it.", "The remaining notes are on the crystal's structure and ground state.", "Its volume ends 6% smaller than in the measured structure from which it began. The calculation leaves out thermal and zero-point expansion."]}, "run_times": {"this_property": ["Our DFT code, r²SCAN+rVV10 single point with density of states (102 atoms, 3×3×3 k-mesh, 252-point k-mesh for the density of states, spin-polarised): 12 min on 16 vCPUs (AMD EPYC)."]}}